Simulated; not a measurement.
{"formula": "ZnSiP", "space_group": "C2/m", "property": "Seebeck coefficient against doping and temperature", "of": {"carriers": "holes"}, "method": {"name": "Boltzmann equation at a constant relaxation time, on r²SCAN's bands with spin–orbit coupling", "program": "The DFT code and BoltzTraP2 26.3.1", "known_error": "In our tests on six undoped semimetals at 300 K, it had the wrong sign in four, and missed the measured coefficients by 9 to 177 μV/K. In later tests with the DFT code on ScAs and WSi₂, whose bands overlap by over 1 eV, it had the right signs, and missed their small coefficients by up to 7 μV/K. In our tests on 18 doped crystals with gaps under 1 eV in r²SCAN, it missed 76 measured coefficients by 24 μV/K in the median, and nine in ten by under 100. Our checks add no k-points between the lines that a note describes, so a value can occasionally be off by several times what they show, above all where many bands cross near an edge, as in a supercell."}, "notes": ["Each mass is that of one parabolic band with as many holes and the same conductivity or Seebeck coefficient. Those are of the holes alone, and count the undoped crystal's own among them.", "The values without an axis are for grains of all orientations side by side. In so low a symmetry the axes are the conductivity's principal ones, which are found anew at each doping and temperature.", "While one sign of carrier conducts, the coefficient depends on how the relaxation time changes with energy, and not on its length. The second set of values has scattering in proportion to the density of states, which in doped crystals missed measurements by more, nearly always falling short, and sometimes had the wrong sign. Among undoped semimetals it had the measured sign in CoSi, NbP, NbAs, TaAs and ScAs, but on r²SCAN's bands not in Fe₂VAl.", "Doping only moves the Fermi level in the static crystal's bands, which is crude at 10²¹ per cm³. Phonon drag and polarons are left out, and whether the crystal can be so doped or so heated isn't calculated."], "caution": "Some of these results are doubtful; see the notes after them.", "structure": {"cell": {"a": 6.875, "b": 3.97, "c": 8.817, "beta": 108}, "sites": [["Zn", "4i", 0.166, 0, 0.3631], ["Si", "4i", 0.3151, 0, 0.955], ["P", "4i", 0.1859, 0, 0.6851]], "relaxed_in": "r²SCAN", "starting_structure": "a calculated one from the Alexandria database"}, "values": {"net_doping_per_cm3": [1e+18, 1e+19, 1e+20, 1e+21], "seebeck_coefficient_microvolt_per_K": {"300 K": [-3, 69, 60, null], "600 K": [-17, 18, 105, 54], "900 K": [-38, -18, 104, 75]}, "seebeck_coefficient_with_scattering_by_density_of_states_microvolt_per_K": {"300 K": [-22, 26, 27, null], "600 K": [-33, -16, 41, 23], "900 K": [-26, -20, 27, 30]}, "seebeck_coefficient_by_axis_microvolt_per_K": {"best conducting": {"300 K": [10, 77, 57, null], "600 K": [-8, 25, 97, 47], "900 K": [-30, -11, 95, 67]}, "second": {"300 K": [-30, 56, 65, null], "600 K": [-28, 9, 115, 61], "900 K": [-25, -5, 121, 84]}, "third": {"300 K": [2, 35, 81, null], "600 K": [-48, -14, 138, 57], "900 K": [-132, -104, 111, 79]}}, "conductivity_over_relaxation_time_1e18_per_ohm_m_s": {"300 K": [1.6, 1.8, 8.4, null], "600 K": [3.7, 3.7, 8.2, 52], "900 K": [6.7, 6.6, 9.0, 52]}, "conductivity_over_relaxation_time_by_axis_1e18_per_ohm_m_s": {"best conducting": {"300 K": [3.1, 3.6, 17, null], "600 K": [7.1, 7.2, 16, 78], "900 K": [12, 12, 17, 77]}, "second": {"300 K": [1.4, 1.5, 7.2, null], "600 K": [3.3, 3.3, 7.2, 60], "900 K": [5.8, 5.8, 8.2, 59]}, "third": {"300 K": [0.25, 0.27, 1.4, null], "600 K": [0.75, 0.74, 1.5, 19], "900 K": [2.0, 1.9, 2.2, 19]}}, "undoped_seebeck_coefficient_microvolt_per_K": {"300 K": -12, "600 K": -21, "900 K": -40}, "undoped_seebeck_coefficient_with_scattering_by_density_of_states_microvolt_per_K": {"300 K": -28, "600 K": -34, "900 K": -27}, "undoped_seebeck_coefficient_by_axis_microvolt_per_K": {"best conducting": {"300 K": 0, "600 K": -12, "900 K": -32}, "second": {"300 K": -41, "600 K": -32, "900 K": -27}, "third": {"300 K": -2, "600 K": -52, "900 K": -134}}, "undoped_conductivity_over_relaxation_time_1e18_per_ohm_m_s": {"300 K": 1.6, "600 K": 3.7, "900 K": 6.7}, "undoped_conductivity_over_relaxation_time_by_axis_1e18_per_ohm_m_s": {"best conducting": {"300 K": 3.1, "600 K": 7.1, "900 K": 12}, "second": {"300 K": 1.4, "600 K": 3.3, "900 K": 5.8}, "third": {"300 K": 0.25, "600 K": 0.75, "900 K": 2.0}}, "undoped_carriers_of_each_sign_per_cm3": {"300 K": 7.1e+18, "600 K": 1.9e+19, "900 K": 3.8e+19}, "fermi_level_below_the_valence_band_top_eV": {"300 K": [0.01, 0.03, 0.16, null], "600 K": [0.0, 0.02, 0.14, 0.51], "900 K": [0.0, 0.02, 0.12, 0.49]}, "conductivity_mass_in_electron_masses": {"300 K": [0.27, 0.28, 0.33, null], "600 K": [0.31, 0.32, 0.36, 0.54], "900 K": [0.36, 0.36, 0.39, 0.54]}, "seebeck_mass_in_electron_masses": {"300 K": [0.43, 0.43, 0.45, null], "600 K": [0.45, 0.45, 0.48, 0.91], "900 K": [0.5, 0.5, 0.54, 0.86]}, "highest_power_factor_over_relaxation_time_1e10_W_per_m_K2_s": {"300 K": 4.5, "600 K": 15, "900 K": 29}, "doping_at_that_power_factor_per_cm3": {"300 K": 8e+20, "600 K": 9e+20, "900 K": 8e+20}, "seebeck_coefficient_at_that_power_factor_microvolt_per_K": {"300 K": 32, "600 K": 58, "900 K": 82}, "with_a_coefficient_of_at_least_100_microvolt_per_K": {"highest_power_factor_over_relaxation_time_1e10_W_per_m_K2_s": {"300 K": 3.1, "600 K": 9.7, "900 K": 26}, "doping_at_that_power_factor_per_cm3": {"300 K": 3e+19, "600 K": 1e+20, "900 K": 4e+20}, "seebeck_coefficient_at_that_power_factor_microvolt_per_K": {"300 K": 100, "600 K": 101, "900 K": 101}}, "overlap_of_these_bands_eV": 0.01}, "ground_state": {"method": "r²SCAN", "program": "dft", "energy_above_hull_meV_per_atom": 67, "magnetic_order": "none"}, "notes_on_the_results": {"notes": ["The undoped crystal's own electrons and holes change the coefficient by 10 μV/K or more up to 10¹⁹ per cm³ at 300 K, up to 10²⁰ at 600 K and up to 10²⁰ at 900 K, and the second set's often at heavier doping and lower temperature too. Those values, of which some even have their sign reversed, hang on the overlap, and on giving electrons and holes the same relaxation time. r²SCAN can close a real gap. HSE06 gives these bands a gap of 0.37 eV.", "The bands have an overlap of 0.01 eV, against a gap or overlap of under 0.05 eV without spin–orbit coupling. A narrow gap or an overlap can change much with the method, and these results with it.", "Within 0.3 eV of their top, the valence bands have maxima at the zone-boundary point k = (0, 0, 0.5) (one valley). Here k is in the reciprocal axes of the conventional cell. Valleys with a barrier of under 15 meV between them count as one. Where two bands cross, the interpolation can make the crossing look like a valley.", "The sums count the calculated bands' states within 1.2 eV of the band edges, with BoltzTraP2's limit on the Fermi function's argument (fd._FD_XMAX) set to 60. For the second set, our script finds the mean squared velocity at each energy in bins of 0.005 meV, on up to eight randomly shifted k-meshes.", "BoltzTraP2 interpolated the bands from 1,342 k-points that symmetry leaves distinct, and misses further points near the edges by about 1 meV. The crystal's lattice planes lie up to 8.4 Å apart, so each k-point near a band edge was put on a line of 12 across the zone, at right angles to those planes. As a check, the sums were repeated with lines of half as many, and with a Fourier series that is smoother from one line to the next, and on a coarser mesh of the interpolated bands, each time with other random shifts. That changes the given tables of Seebeck coefficients and conductivities by 1% or less, with a coefficient's size taken as at least 86 μV/K and at most 500.", "If the real crystal has a gap, even HSE06 may leave it too narrow or closed, since the structure was relaxed without one, which can move the bonds that set it.", "The undoped values hang on the overlap, and the coefficient above all on the assumption that electrons and holes have the same relaxation time.", "A null Seebeck coefficient at one doping is where the Fermi level would lie over 0.5 eV beyond the overlap, which wasn't calculated.", "The highest power factor is sought among the dopings of 10¹⁷ to 10²¹ per cm³ that give the coefficient the carriers' own sign, and leave the Fermi level within 0.5 eV of the overlap. At 300, 600 and 900 K its coefficient is under 100 μV/K in size, so the carriers' own conduction of heat would leave a poor thermoelectric.", "The remaining notes are on the crystal's structure and ground state.", "The ground state's bands, in r²SCAN, touch or overlap only slightly, and that functional can close a real gap."]}, "run_times": {"this_property": ["r²SCAN+SOC single point with band energies, 3 runs (6 atoms, 180 k-points): from 7 s (bands at 98 k-points) to 16 s (bands at 260 k-points) on 16 vCPUs (Intel Xeon), summing to 35 s.", "r²SCAN+SOC single point with band energies, 4 runs (6 atoms, 180 k-points): from 45 s (bands at 194 k-points) to 82 s (bands at 195 k-points) on 4 vCPUs (Intel Xeon), summing to 3.7 min.", "BoltzTraP2, band interpolation and Boltzmann transport, 4 runs (6 atoms, 7 bands): from 15 s (1,057 irreducible k-points) to 31 s (1,342 irreducible k-points) on 4 vCPUs (AMD EPYC), summing to 88 s.", "BoltzTraP2, band interpolation and search for valleys (6 atoms, 7 bands, 569 irreducible k-points): 5 s on 4 vCPUs (AMD EPYC).", "Together these used 30 vCPU-minutes."]}}